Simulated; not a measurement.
{"formula": "Ca2La3Rh2", "space_group": "C2/m", "property": "electric field gradients and quadrupole couplings", "method": {"name": "r²SCAN", "program": "dft", "known_error": "In our tests on 74 crystals, 83 quadrupole couplings of various elements lay typically 10% from the measured ones, and within 25% four times in five, though small ones can be far off."}, "notes": ["The gradients are for atoms at rest. Vzz is the tensor's principal value of largest size. A coupling is the size of eQVzz/h, for the isotope's tabulated quadrupole moment Q (Stone, IAEA, INDC(NDS)-0833, 2021). A site's number counts its element's sites in the structure's order."], "caution": "Some of these results are doubtful; see the notes after them.", "values": {"sites": {"Ca": {"Vzz_1e21_V_per_m2": 2.75, "asymmetry": 0.37, "isotope": "43Ca", "quadrupole_coupling_size_MHz": 2.71, "highest_NQR_line_MHz": 0.573}, "La1": {"Vzz_1e21_V_per_m2": 9.85, "asymmetry": 0.17, "Vzz_axis": "at 87° to its shortest bond (to Rh)", "isotope": "139La", "quadrupole_coupling_size_MHz": 49.1, "highest_NQR_line_MHz": 10.5}, "La2": {"Vzz_1e21_V_per_m2": 4.45, "asymmetry": 0.66, "Vzz_axis": "at 64° to its shortest bond (to Rh)", "isotope": "139La", "quadrupole_coupling_size_MHz": 22.2, "highest_NQR_line_MHz": 4.53}, "Rh": {"Vzz_1e21_V_per_m2": -4.19, "asymmetry": 0.21}}}, "structure": {"cell": {"a": 12.95, "b": 3.954, "c": 9.496, "beta": 118.68}, "sites": [["Ca", "4i", 0.3222, 0, 0.1944], ["La", "2a", 0, 0, 0], ["La", "4i", 0.1162, 0, 0.4285], ["Rh", "4i", 0.331, 0, 0.7429]], "relaxed_in": "r²SCAN", "starting_structure": "a calculated one from the Alexandria database"}, "ground_state": {"method": "r²SCAN", "program": "dft", "energy_above_hull_meV_per_atom": 30, "magnetic_order": "none"}, "notes_on_the_results": {"notes": ["At Ca and Rh, a coarser mesh of k-points may change the gradient by up to a quarter, or by 0.04 × 10²¹ V/m² where it is small."]}, "run_times": {"this_property": ["r²SCAN single point with electric field gradients, 2 runs (7 atoms): 17 s (864 k-points) and 29 s (2,100 k-points) on 16 vCPUs (AMD EPYC)."]}}